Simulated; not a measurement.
{"formula": "Mn2As", "space_group": "P4/nmm", "property": "phonon spectrum", "method": {"name": "harmonic phonons by finite displacements in r²SCAN", "program": "The DFT code for the forces and phonopy 4.13 for the interpolation, with our own scripts for the force constants and sums", "known_error": "In our tests on crystals that r²SCAN makes magnetic metals, the highest optical frequency at Γ, without any longitudinal shift, was typically 4% from the measured one and at worst 19% (12 crystals), but it gave a stable ferromagnet (hcp Co) a large imaginary mode in two programs."}, "notes": ["The force constants are from frozen waves at 8 distinct wavevectors, on a superlattice that is at least 10 Å across.", "The electrons are smeared by 0.15 eV, which weakens any anomaly that comes from the Fermi surface.", "The sums over the modes are given whether or not the crystal survives to each temperature, and leave out anharmonicity, thermal expansion, the electrons' part and the spins' part.", "The k-points can move a metal's low modes far: in our tests a denser mesh raised one by half in one metal, and made a large imaginary one real in another.", "An instability that the Fermi surface causes between the calculated wavevectors could be missed, as could a weak one to a uniform strain.", "The Debye temperature is that of a Debye spectrum with the same mean frequency, and can lie far from the usual one, which rests on the sound waves.", "The dispersion's lines are in the reciprocal axes of the conventional cell, and run from Γ up to the wave that doubles the primitive cell. A point with * is interpolated, which is least sure for the lowest branches, and can make a real mode imaginary.", "The remaining notes are on the crystal's structure and ground state.", "r²SCAN can give a metal moments that are too large, or that the real one lacks, and can choose the wrong order.", "r²SCAN's large moments on Mn made several metals' volumes over 5% too large in our tests."], "caution": "The crystal's structure or ground state is in some doubt; see the notes after the results.", "structure": {"origin_choice": 2, "cell": {"a": 3.868, "c": 6.292}, "sites": [["Mn", "2a", 0.75, 0.25, 0], ["Mn", "2c", 0.25, 0.25, 0.328], ["As", "2c", 0.25, 0.25, 0.7322]], "relaxed_in": "r²SCAN", "starting_structure": "a measured one from the Crystallography Open Database"}, "values": {"has_imaginary_modes": false, "highest_frequency_cm-1": 267, "optical_frequencies_at_gamma_cm-1": [93, 93, 132, 132, 142, 155, 155, 182, 193, 193, 215, 218, 236, 259, 259], "frequencies_at_zone_boundary_cm-1": {"Z": [44, 44, 86, 86, 124, 129, 136, 136, 149, 149, 153, 178, 194, 194, 224, 255, 258, 258], "X": [84, 84, 98, 98, 121, 121, 123, 123, 151, 151, 176, 176, 211, 211, 227, 227, 239, 239], "R": [90, 90, 103, 103, 116, 116, 118, 118, 155, 155, 187, 187, 210, 210, 211, 211, 245, 245], "M": [99, 99, 109, 109, 122, 122, 122, 122, 138, 138, 186, 186, 194, 194, 233, 233, 267, 267], "A": [100, 100, 110, 110, 116, 116, 127, 127, 136, 136, 175, 175, 202, 202, 238, 238, 262, 262]}, "dispersion_cm-1": {"(ζ, 0, 0)": {"ζ = 0": [0, 0, 0, 93, 93, 132, 132, 142, 155, 155, 182, 193, 193, 215, 218, 236, 259, 259], "ζ = 1/8*": [16, 24, 46, 95, 99, 132, 133, 141, 150, 155, 175, 193, 198, 215, 221, 234, 254, 256], "ζ = 1/4*": [34, 50, 88, 100, 110, 130, 132, 136, 138, 156, 167, 194, 209, 211, 227, 231, 242, 250], "ζ = 3/8*": [58, 76, 104, 116, 118, 119, 120, 128, 138, 155, 166, 196, 199, 219, 226, 231, 234, 244], "ζ = 1/2": [84, 84, 98, 98, 121, 121, 123, 123, 151, 151, 176, 176, 211, 211, 227, 227, 239, 239]}, "(ζ, ζ, 0)": {"ζ = 0": [0, 0, 0, 93, 93, 132, 132, 142, 155, 155, 182, 193, 193, 215, 218, 236, 259, 259], "ζ = 1/8*": [34, 41, 55, 98, 102, 126, 138, 141, 148, 153, 173, 189, 204, 215, 223, 232, 242, 261], "ζ = 1/4": [67, 75, 104, 106, 114, 116, 134, 135, 149, 149, 162, 188, 208, 209, 218, 232, 235, 263], "ζ = 3/8*": [92, 97, 109, 111, 112, 119, 125, 131, 142, 149, 170, 189, 193, 198, 229, 233, 255, 266], "ζ = 1/2": [99, 99, 109, 109, 122, 122, 122, 122, 138, 138, 186, 186, 194, 194, 233, 233, 267, 267]}, "(0, 0, ζ)": {"ζ = 0": [0, 0, 0, 93, 93, 132, 132, 142, 155, 155, 182, 193, 193, 215, 218, 236, 259, 259], "ζ = 1/8*": [15, 15, 33, 92, 92, 133, 133, 144, 154, 154, 181, 193, 193, 200, 225, 240, 259, 259], "ζ = 1/4*": [29, 29, 66, 90, 90, 134, 134, 147, 152, 152, 180, 180, 193, 193, 225, 247, 258, 258], "ζ = 3/8*": [40, 40, 87, 87, 97, 135, 135, 148, 150, 150, 157, 179, 194, 194, 224, 253, 258, 258], "ζ = 1/2": [44, 44, 86, 86, 124, 129, 136, 136, 149, 149, 153, 178, 194, 194, 224, 255, 258, 258]}}, "density_of_states": {"bin_width_cm-1": 20, "percent_of_modes": [0, 1, 2, 3, 9, 15, 15, 12, 6, 10, 7, 11, 8, 2]}, "mean_frequency_cm-1": 159, "mean_frequency_by_element_cm-1": {"Mn": 158, "As": 162}, "debye_temperature_of_the_mean_frequency_K": 305, "widest_gap_cm-1": 0, "zero_point_energy_meV_per_atom": 29.6, "vibrational_free_energy_meV_per_atom": {"50 K": 29, "100 K": 25, "200 K": 6, "298 K": -24, "600 K": -160, "1000 K": -400}, "vibrational_entropy_J_per_K_mol_atoms": {"50 K": 3.1, "100 K": 11.3, "200 K": 24.9, "298 K": 34.1, "600 K": 51.0, "1000 K": 63.7}, "isochoric_heat_capacity_J_per_K_mol_atoms": {"50 K": 7.2, "100 K": 16.4, "200 K": 22.2, "298 K": 23.6, "600 K": 24.6, "1000 K": 24.8}, "isochoric_specific_heat_at_298_K_J_per_g_K": 0.384, "mean_on_site_force_constant_N_per_m": {"Mn": 91, "As": 129}, "rms_displacement_along_one_axis_at_298_K_Å": {"Mn": 0.099, "As": 0.085}, "rms_displacement_along_one_axis_at_0_K_Å": {"Mn": 0.048, "As": 0.041}, "rms_displacement_by_axis_at_298_K_Å": {"Mn": {"c": 0.088, "perpendicular to c": 0.104}, "As": {"c": 0.077, "perpendicular to c": 0.088}}}, "ground_state": {"method": "r²SCAN", "program": "dft", "energy_above_hull_meV_per_atom": 0, "magnetic_order": "antiferromagnetic", "kind_of_order_is_decided_in_this_method": false}, "notes_on_the_results": {"notes": ["The zone's boundary is listed only where a wave doubles the cell. The softest mode there has 61% of its kinetic energy on Mn and 39% on As, and moves the atoms mostly perpendicular to c.", "The spectrum has no gap wider than 6 cm⁻¹.", "The forces are those of its calculated antiferromagnetic order at 0 K.", "The remaining notes are on the crystal's structure and ground state.", "Its volume ends 6% larger than in the measured structure from which it began, which is beyond the usual error.", "The magnetic order is undecided, since the lowest states are too close to rank with confidence."]}, "run_times": {"this_property": ["r²SCAN single point, 26 runs (spin-polarised): from 10 s (12 atoms, 512 k-points) to 11 min (48 atoms, 128 k-points) on 16 vCPUs, summing to 69 min.", "phonopy, phonon spectrum and thermal properties from given force constants (6 atoms): 2 s on 4 vCPUs (AMD EPYC).", "phonopy, phonon density of states from given force constants (6 atoms): 2 s on 4 vCPUs (AMD EPYC).", "phonopy, phonon dispersion from given force constants (6 atoms): 2 s on 4 vCPUs (AMD EPYC).", "Together these used 18 vCPU-hours."]}}